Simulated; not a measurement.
{"formula": "HfRhPdAu", "space_group": "Pmmm", "property": "pair of antisites", "of": {"defect": "Pd and Rh on each other's sites", "charge": 0}, "method": {"name": "r²SCAN supercell, relaxed in a fixed cell", "program": "dft", "known_error": "It wasn't checked against measurement; in our tests larger cells changed it by up to 0.52 eV, and may change it by more where the two atoms aren't neighbours or leave their sites."}, "notes": ["Two nearby atoms of unlike elements, from among Au, Hf, Pd and Rh, were exchanged in a supercell of 48 atoms that repeats every 9.6 Å, and all atoms were relaxed in the fixed cell.", "The values leave out spin–orbit coupling."], "values": {"energy_to_exchange_two_nearby_atoms_eV": 0.05}, "structure": {"cell": {"a": 3.82, "b": 4.001, "c": 4.207}, "sites": [["Hf", "1a", 0, 0, 0], ["Rh", "1f", 0.5, 0.5, 0], ["Pd", "1d", 0.5, 0, 0.5], ["Au", "1g", 0, 0.5, 0.5]], "relaxed_in": "r²SCAN", "starting_structure": "a calculated one from the Alexandria database"}, "ground_state": {"method": "r²SCAN", "program": "dft", "energy_above_hull_meV_per_atom": 0, "magnetic_order": "none"}, "notes_on_the_results": {"notes": ["The cheapest pair is Pd–Rh (2.90 Å), whose exchange takes 0.05 eV.", "The mean distance to the atoms that were nearest to each site goes from 2.84 to 2.83 Å with Rh on Pd's site (4 Hf, 3 Rh, 1 Pd and 4 Au) and from 2.84 to 2.85 Å with Pd on Rh's site (4 Hf, 1 Rh, 3 Pd and 4 Au).", "A learned potential (PET-OMat) gave DFT its first guesses, and found no other low minimum by pushing the atoms around this pair, leaving aside any in which it goes back. Also relaxed: Au–Pd (2.77 Å), 0.21 eV higher; Au–Rh (2.84 Å), 0.45 eV higher. That comparison is only on the relaxation's coarser k-points. Further pairs were relaxed only with that potential, which puts Au–Hf (2.90 Å), Hf–Pd (2.84 Å) and Hf–Rh (2.77 Å) higher, though it can misrank them.", "The remaining notes are on the crystal's structure and ground state.", "Spin–orbit coupling takes the ground state's density of states at the Fermi level from 0.13 to 0.10 per eV per atom."]}, "run_times": {"this_property": ["The learned potential PET-OMat, relaxations of a supercell with an antisite pair (48 atoms, 6 defect positions): 24 s on 16 vCPUs (AMD EPYC).", "r²SCAN relaxation in a fixed cell, 4 runs (48 atoms, 3×3×3 k-mesh, 4 steps): 80 s to 3.2 min each on 16 vCPUs (Intel Xeon), summing to 9.0 min.", "r²SCAN single point, 8 runs: from 21 s (4 atoms, 2,520 k-points) to 5.2 min (48 atoms, 3×3×3 k-mesh, spin-polarised) on 16 vCPUs, summing to 23 min.", "r²SCAN single point (4 atoms, 324 k-points): 6 s on 4 vCPUs (AMD EPYC).", "Together these used 8.7 vCPU-hours.", "Its runs, timed or not, include those on the perfect crystal."]}}